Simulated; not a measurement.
{"material": "amorphous Si₅₈Al₁₆Ti₁₅B₁₁ oxide", "nominal_atomic_percent": {"Al": 5.58, "B": 3.84, "O": 65.1, "Si": 20.24, "Ti": 5.24}, "how_its_cells_were_made": "The learned potential PET-MAD-S 1.6 cooled 6 melts of about 100 atoms (starting temperature 4300 to 4500 K) at 120 K/ps, with its pressure corrected to DFT's, to 45% of their starting temperature, and then to 300 K in a few ps. VASP, in r²SCAN+rVV10 without spin, then relaxed each glass's atoms and volume at 0 K. Springs kept the hot anions from pairing. So fast a quench leaves more disorder than a real glass has, and the composition may really crystallise or unmix.", "caution": "Some of these results are doubtful; see the notes after them.", "cells": 6, "density": {"method": "The volume that VASP's r²SCAN+rVV10 gave after the learned potential's quench.", "known_error": "It was 4% from the measured density (root mean square) in 45 oxide glasses and dense films.", "caution": "Some of these results are doubtful; see the notes after them.", "g_per_cm3": 2.41, "notes_on_the_results": {"caution": ["In cell 3, 8.1% of the volume lies over 2.2 Å from any atom, where another cell of this glass has 2%. Such holes can put the density, the conductivity and the dielectric constants far under a dense film's."]}}, "thermal_conductivity": {"method": "Calculated by the harmonic theory of Allen and Feldman, in r²SCAN+rVV10 without spin, by our plane-wave PAW DFT code. That relaxed each cell's atoms again at its volume, to 0.003 eV/Å, and found its force constants by perturbation theory, at 500 eV and Γ. They were interpolated to 4×4×4 wavevectors, with the long-ranged forces of the Born charges. A mode's diffusivity sums its couplings to the others by the heat flux, and we gave that sum's delta function a Gaussian's standard deviation of 1.5 meV, which is four spacings of the lower half of the modes. The modes have Bose–Einstein statistics, and the structure is frozen at every temperature. Anharmonicity, the long free paths of sound waves, any electrons' heat and a film's interfaces are left out.", "known_error": "It usually reads low, and it failed its check on films. For about 55 bulk oxide glasses at room temperature, it gave a median 0.8 of the measured value, and 0.65 to 1.1 for eight in ten. About a quarter of those were measured as diffusivities, which we multiplied by our own heat capacities. For 19 oxide and nitride films the median was 0.8 too, but that range was 0.5 to 1.6, and it predicted the changes between one laboratory's films no better than assuming none. In–Zn and In–Ga–Zn oxides read 0.45 to 0.75, and no oxide of Hf or Zr could be checked. Other temperatures are nearly unchecked, and the cold values can be much lower still, as Si₃N₄'s was at 100 K.", "numerical_tests": "In tests on three to fourteen oxide cells each, other k-points, a higher cutoff or HSE06 moved the value at 300 K by under 2%. Twice the atoms moved Al₂O₃'s by 2%, and SiO₂'s by −1 ± 8%. VASP's force constants, with our own sum, agreed within 3% in two cells.", "at_300_k_w_per_m_k": 0.797, "its_standard_error_over_the_cells": 0.02, "by_cell_at_300_k_w_per_m_k": {"1": 0.802, "2": 0.834, "3": 0.719, "4": 0.803, "5": 0.822, "6": 0.8}, "thermal_diffusivity_at_300_k_mm2_per_s": 0.447, "by_temperature_w_per_m_k": {"100 K": 0.402, "150 K": 0.554, "200 K": 0.66, "250 K": 0.738, "300 K": 0.797, "400 K": 0.877, "500 K": 0.928, "600 K": 0.961}}, "minimum_thermal_conductivity": {"method": "Cahill and Pohl's formula, for comparison, with the speeds of sound from Voigt's averages of VASP's r²SCAN+rVV10 elastic constants. For those a learned potential proposed how the ions follow a strain.", "known_error": "For about 75 oxides and nitrides, the value at 300 K was a median 1.0 times the measured one, and 0.7 to 1.6 for eight in ten. Such cells' Young's moduli average about a fifth under the measured ones, so the speeds are probably a tenth low.", "longitudinal_and_transverse_speeds_km_per_s": [5.52, 3.26], "at_300_k_w_per_m_k": 1.0, "at_high_temperature_w_per_m_k": 1.1}, "thermodynamics": {"method": "Our harmonic sums over the same r²SCAN+rVV10 modes of our DFT code, at constant volume.", "known_error": "They weren't checked against measurements. They leave out anharmonicity, expansion, the glass transition and the configurational entropy.", "heat_capacity_j_per_g_k": {"100 K": 0.268, "150 K": 0.418, "200 K": 0.545, "250 K": 0.651, "300 K": 0.739, "400 K": 0.872, "500 K": 0.962, "600 K": 1.02}, "vibrational_entropy_at_300_k_j_per_k_and_mole_of_atoms": 14.6, "zero_point_energy_mev_per_atom": 101.0}, "vibrations": {"method": "Our sums over the same harmonic r²SCAN+rVV10 modes and Allen–Feldman diffusivities of our DFT code, with the cells pooled. A participation ratio is 1 where all atoms share a mode's energy equally.", "known_error": "They weren't checked against measurements. In four cells of various glasses, VASP's wavenumbers agreed within about 5 cm⁻¹ (root mean square). So small a cell describes the lowest band poorly, and overstates a localised mode's participation ratio.", "columns": ["per cent of the modes", "their mean diffusivity in mm²/s", "per cent of the conductivity at 300 K", "their mean participation ratio at Γ", "per cent of the infrared intensity at Γ, by the Born charges of every cell"], "by_wavenumber_per_cm": {"0 to 100": [6.1, 0.847, 18.7, 0.47, 0.1], "100 to 200": [12.3, 0.643, 27.9, 0.48, 0.6], "200 to 300": [12.7, 0.49, 20.3, 0.46, 1.6], "300 to 400": [13.1, 0.367, 14.1, 0.45, 5.1], "400 to 500": [10.3, 0.285, 7.5, 0.42, 8.5], "500 to 600": [6.8, 0.266, 3.8, 0.34, 5.6], "600 to 700": [6.9, 0.245, 2.9, 0.29, 5.7], "700 to 800": [6.7, 0.209, 1.9, 0.25, 8.3], "800 to 900": [5.6, 0.144, 0.9, 0.18, 10.8], "900 to 1000": [4.6, 0.161, 0.6, 0.15, 14.6], "1000 to 1100": [6.1, 0.194, 0.7, 0.16, 18.4], "1100 to 1200": [5.7, 0.217, 0.6, 0.14, 10.1], "1200 to 1300": [1.2, 0.13, 0.1, 0.06, 2.9], "1300 to 1400": [1.1, 0.069, 0.0, 0.03, 3.5], "1400 to 1500": [0.6, 0.09, 0.0, 0.03, 2.8], "1500 to 1600": [0.2, 0.062, 0.0, 0.02, 0.7], "1600 to 1700": [0.1, 0.023, 0.0, 0.02, 0.3], "1900 to 2000": [0.1, 0.014, 0.0, 0.02, 0.3]}}, "dielectric_response": {"method": "Perturbation theory in r²SCAN+rVV10 by our DFT code, on a shifted 2×2×2 mesh, with the ions' part from the harmonic modes at Γ. One soft mode can dominate that part in a cell, so these are medians over every cell.", "known_error": "These weren't themselves checked against measurements. In 356 oxide cells both constants were a median 2% above those of a method in VASP, whose static constant erred by about 25% against measured oxides. That one was 1.6 to 1.8 times too high for five of nine films with much La or Zr, and only 0.4 to 0.6 of the four highest measured constants, those of Nb₂O₅, SrTa₂O₆, LaLuO₃ and a bismuth borate.", "electronic_dielectric_constant": 2.49, "static_dielectric_constant": 5.14, "mean_born_charges_e": {"Al": 2.73, "B": 2.27, "O": -1.71, "Si": 3.32, "Ti": 3.82}}, "notes_on_the_results": {"caution": ["In these cells, as last relaxed in r²SCAN+rVV10 by our DFT code, boron has only two neighbours within 2 Å at 1 of 23 sites. The learned potential's fast quench often leaves such atoms, which a real glass needn't have. In r²SCAN+rVV10, cells with them typically have a harmonic mode at 1,800 to 2,100 cm⁻¹, which cells without them lack."]}, "run_times": ["r²SCAN+rVV10 relaxation, perturbation theory with a field and Allen–Feldman sums in our DFT code, 6 runs (98 to 103 atoms): 411 to 559 s each on 16 vCPUs (AMD EPYC)."]}